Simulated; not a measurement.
{"formula": "La3FeInS7", "space_group": "P6_3", "property": "band gap", "method": {"name": "HSE06, without phonons or spin–orbit coupling", "program": "dft", "known_error": "In our tests on 44 magnetic insulators of 3d metals, HSE06 missed the measured gap, mostly an edge of absorption, by 0.7 eV on average, and was usually too wide."}, "notes": ["HSE06's band edges were sought on its k-mesh, at points where the ground state's bands lie at or near their edges, and where its own levels pointed to a narrower gap. So a place that symmetry doesn't fix is usually taken from those bands, and is only rough.", "HSE06 can open a false gap in a magnetic chalcogenide, pnictide or intermetallic compound of V, Cr, Fe, Co or Ni that is really a metal, or make a real gap far too wide: in one of our tests three times the measured one.", "Excitations within a partly filled d shell can absorb light far below this gap.", "HSE06 with spin–orbit coupling isn't set up here for magnets.", "Spin–orbit coupling, which is left out, may change this gap.", "Coordinates of k are in the reciprocal axes of the conventional cell.", "The remaining notes are on the crystal's structure and ground state.", "r²SCAN can choose the wrong magnetic order, or give one to a crystal that really has none."], "caution": "The crystal's structure or ground state is in some doubt; see the notes after the results.", "values": {"band_gap_eV": 2.65, "gap_type": "indirect", "valence_top_at": "M", "conduction_bottom_at": "L", "least_direct_gap_eV": 2.93, "least_direct_gap_at": "near k = (0, 0, 0.33)", "band_gap_with_spin_orbit_eV": null}, "structure": {"cell": {"a": 10.179, "c": 6.337}, "sites": [["La", "6c", 0.1497, 0.3737, 0], ["Fe", "2a", 0, 0, 0.3109], ["In", "2b", "1/3", "2/3", 0.4275], ["S", "2b", "1/3", "2/3", 0.8067], ["S", "6c", 0.0829, 0.5683, 0.2613], ["S", "6c", 0.0939, 0.2268, 0.5722]], "relaxed_in": "r²SCAN", "starting_structure": "a measured one from the Crystallography Open Database"}, "ground_state": {"method": "r²SCAN", "program": "dft", "energy_above_hull_meV_per_atom": 13, "band_gap_eV": 0.79, "magnetic_order": "antiferromagnetic", "kind_of_order_is_decided_in_this_method": false}, "notes_on_the_results": {"notes": ["The remaining notes are on the crystal's structure and ground state.", "The magnetic order is undecided, since the states that were compared may fill their orbitals differently.", "A distortion to a lower symmetry strains the crystal by up to 0.6% and shifts atoms by up to 0.04 Å, which is averaged out in the structure that is given."]}, "run_times": {"this_property": ["HSE06 single point with band energies (24 atoms, 12 k-points, bands at 1 k-point, spin-polarised): 80 s on 32 vCPUs (AMD EPYC)."]}}